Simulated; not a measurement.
{"subject": "Segregation of B in place of Si to the coincidence interface of tetragonal WSi2(110) with Ta-terminated WC-type TaN(0001)", "series": ["Guests in place of Si at the coincidence interface of tetragonal WSi2(110) with Ta-terminated WC-type TaN(0001), in which the guest changes", "B in place of Si at the interfaces of WSi2 (C11b), in which the other material or the faces that meet changes"], "method": "Plane-wave PAW r²SCAN, at a cutoff of 510 eV, with no spin–orbit coupling, zero-point energy or entropy. The periodic cell has 135 sites and one guest for every 0.71 nm² of the interface, 9.0 Å from its images. Its size is fixed, and its second interface, whose atoms are held, is 13.7 Å away across the WSi2. The learned potential PET-MAD proposed forms at the interface from 80 starts. r²SCAN relaxed 8 of those forms, mostly the likeliest to be lowest. The perfect crystal, in a cell of 81 sites, was searched likewise. Throughout, the perfect crystal included, the guest replaces one Si atom. It may prefer another sort of site, which isn't compared here. A guest beside a vacancy wasn't tried, and a large one may lie lower there. Nor was it tried on the sites of the TaN or inside that, where it may lie lower. Relaxations ran to 0.015 eV/Å, looser than the program's default, on 6 k-points with a Gaussian smearing of 0.25 eV. Each energy is a single point on 34 k-points, at a smearing of 0.15 eV, with a search for lower electronic states, extrapolated to no smearing. In those the program solves a few k-points and interpolates to the rest, which isn't its default, and the search's trials take a coarser mesh. The other cells' meshes are about as dense. The other methods are such single points on r²SCAN's lowest structures, scaled to their own volume of WSi2: PBEsol (480 eV, lengths × 0.9988) and RPBE (480 eV, lengths × 1.011). Neighbours are an element's atoms up to 1.25 times as far as its nearest. A segregation energy is a form's energy less that of the guest's lowest form in the perfect crystal, so a negative one means that the interface binds it. The perfect crystal's lowest form was also relaxed in r²SCAN in a cell of 432 sites. That changes its lowest energy by -0.07 eV in r²SCAN, -0.06 eV in PBEsol and -0.05 eV in RPBE, and the segregation energies count from there. Whether the guest would dissolve or precipitate isn't tested.", "known_errors": "In our tests on 6 cases at interfaces, twice the area moved the lowest segregation energy by 0.04 eV on average (8% of the mean size, and at most 0.11 eV), and the change in the work of separation by 0.07 eV on average (8% of the mean size, and at most 0.18 eV). Harder searches on other potentials found a form over 0.05 eV lower, in the bulk or at the interface, in none of 20 random cases, and on the faces in 4 of 20. None of those tests had a compound wire or SiO2. In MoSi2 and WSi2 a defect's energy can converge slowly with the cell's size. So a weak binding's sign may differ at a lower coverage. ", "lab_check": "Too few measurements could be compared to pass or fail our segregation energies at interfaces. Against the only one, a loosely measured enthalpy at Al's interface with Al₂O₃, r²SCAN bound the guest too weakly, by 57% of the measured size.", "clean_interface": {"method": "r²SCAN", "surface_cells_of_wire_and_partner": [4, 9], "angle_between_their_shortest_lattice_vectors_deg": 0.2, "wire_strain_percent": 0, "partner_principal_strains_percent": [3.1, 2.3], "wire_thickness_A": 13.7, "partner_thickness_A": 11.0, "wire_atoms_in_a_full_layer": 12, "wire_atoms_added_at_the_interface": 0, "wires_outer_layers": [{"atoms": 12, "spacing_from_the_partners_first_layer_A": 2.37}], "pairs_across_the_interface": {"Si-N": {"shortest_A": 3.71}, "Si-Ta": {"shortest_A": 2.53, "within_3.37_A": {"pairs_per_nm2": 26.8, "mean_A": 2.85}}, "W-N": {"shortest_A": 3.86}, "W-Ta": {"shortest_A": 2.58, "within_3.98_A": {"pairs_per_nm2": 24.0, "mean_A": 3.27}}}, "work_of_separation_J_m2": 4.76, "work_of_parting_one_layer_within_the_wire_J_m2": 4.04, "found_by": "learned potentials' searches over translations and the number of the wire's formula units, with the lowest forms relaxed in r²SCAN. The orientation and termination were chosen, and the interface was kept sharp."}, "in_the_perfect_crystal": [{"form": "in place of Si", "r²SCAN": {"site_without_the_guest": {"neighbours": "9 Si at a mean 2.88 Å and 5 W at a mean 2.61 Å", "Voronoi_volume_A3": 13.4}, "guest_to_neighbours_A": {"Si": [2.38, 2.63, 2.63, 2.63, 2.63], "W": [2.51, 2.51, 2.51, 2.51, 2.77]}, "guest_Voronoi_volume_A3": 12.7, "largest_move_of_the_host_A": 0.08, "guest_Bader_charge_e": -0.56}}], "at_the_interface": [{"form": "in place of Si, 1.4 Å from the plane", "such_places_per_nm2": 1.41, "r²SCAN": {"site_without_the_guest": {"neighbours": "4 W at a mean 2.58 Å, 6 Si at a mean 2.72 Å and 1 Ta at a mean 2.53 Å", "Voronoi_volume_A3": 13.3}, "guest_to_neighbours_A": {"Si": [2.32, 2.42, 2.45, 2.55], "W": [2.34, 2.58, 2.65, 2.66], "Ta": [2.38]}, "guest_Voronoi_volume_A3": 11.9, "largest_move_of_the_host_A": 0.2, "guest_Bader_charge_e": -0.83, "segregation_energy_eV": -0.94}}, {"form": "in place of Si, 1.4 Å from the plane", "such_places_per_nm2": 1.41, "r²SCAN": {"site_without_the_guest": {"neighbours": "4 W at a mean 2.58 Å, 6 Si at a mean 2.74 Å and 1 Ta at a mean 2.53 Å", "Voronoi_volume_A3": 13.4}, "guest_to_neighbours_A": {"W": [2.31, 2.56, 2.62, 2.63], "Ta": [2.36], "Si": [2.36, 2.4, 2.49, 2.66]}, "guest_Voronoi_volume_A3": 12.0, "largest_move_of_the_host_A": 0.19, "guest_Bader_charge_e": -0.81, "segregation_energy_eV": -0.91}}, {"form": "in place of Si, 0.4 Å from the plane", "such_places_per_nm2": 1.41, "r²SCAN": {"site_without_the_guest": {"neighbours": "4 Si at a mean 2.63 Å, 4 W at a mean 2.64 Å and 2 Ta at a mean 2.75 Å", "Voronoi_volume_A3": 14.3}, "guest_off_that_site_A": 1.11, "guest_to_neighbours_A": {"Si": [2.0], "Ta": [2.26, 2.41, 2.42], "W": [2.3, 2.42]}, "guest_Voronoi_volume_A3": 13.0, "largest_move_of_the_host_A": 0.25, "guest_Bader_charge_e": -1.32, "segregation_energy_eV": -0.86}}, {"form": "in place of Si, 0.4 Å from the plane", "such_places_per_nm2": 1.41, "r²SCAN": {"site_without_the_guest": {"neighbours": "4 Si at a mean 2.63 Å, 4 W at a mean 2.70 Å and 3 Ta at a mean 2.85 Å", "Voronoi_volume_A3": 14.4}, "guest_off_that_site_A": 1.16, "guest_to_neighbours_A": {"Si": [2.03], "Ta": [2.31, 2.32, 2.48], "W": [2.36, 2.37]}, "guest_Voronoi_volume_A3": 13.2, "largest_move_of_the_host_A": 0.29, "guest_Bader_charge_e": -1.35, "segregation_energy_eV": -0.7}}, {"form": "in place of Si, 0.5 Å from the plane (the roomiest site)", "such_places_per_nm2": 1.41, "r²SCAN": {"site_without_the_guest": {"neighbours": "4 Si at a mean 2.64 Å, 4 W at a mean 2.67 Å and 2 Ta at a mean 2.77 Å", "Voronoi_volume_A3": 14.6}, "guest_off_that_site_A": 1.13, "guest_to_neighbours_A": {"Si": [2.04], "W": [2.3, 2.41], "Ta": [2.3, 2.41, 2.43]}, "guest_Voronoi_volume_A3": 13.3, "largest_move_of_the_host_A": 0.14, "guest_Bader_charge_e": -1.27, "segregation_energy_eV": -0.52}}, {"form": "in place of Si, 0.5 Å from the plane", "such_places_per_nm2": 1.41, "r²SCAN": {"site_without_the_guest": {"neighbours": "4 W at a mean 2.62 Å, 4 Si at a mean 2.64 Å and 2 Ta at a mean 2.77 Å", "Voronoi_volume_A3": 14.3}, "guest_off_that_site_A": 0.96, "guest_to_neighbours_A": {"Si": [2.06], "W": [2.3, 2.44], "Ta": [2.32, 2.44, 2.46]}, "guest_Voronoi_volume_A3": 13.5, "largest_move_of_the_host_A": 0.22, "guest_Bader_charge_e": -1.26, "segregation_energy_eV": -0.47}}, {"form": "in place of Si, 3.5 Å from the plane (the tightest site)", "such_places_per_nm2": 1.41, "r²SCAN": {"site_without_the_guest": {"neighbours": "5 Si at a mean 2.58 Å and 5 W at a mean 2.60 Å", "Voronoi_volume_A3": 13.1}, "guest_to_neighbours_A": {"Si": [2.34, 2.37, 2.64, 2.64, 2.68], "W": [2.47, 2.49, 2.49, 2.5, 2.83]}, "guest_Voronoi_volume_A3": 12.3, "largest_move_of_the_host_A": 0.16, "guest_Bader_charge_e": -0.59, "segregation_energy_eV": -0.17}}], "lowest_form": {"segregation_energy_eV": {"r²SCAN": -0.94, "PBEsol": -0.83, "RPBE": -0.85}, "agreement": "The methods agree on the sign. In r²SCAN, PBEsol and RPBE the interface binds the guest. They span 0.11 eV, or 12% of the largest."}, "cohesion": {"method": "The cell is parted between its two materials by 13 Å of vacuum, with a dipole correction, and relaxed. The change in the work of separation is the guest's energy on the faces less that in its lowest form at the interface (Rice and Wang's measure), so a positive one strengthens it and a negative one embrittles it. This is ideal brittle parting, with no plasticity, and it matters only as far as the guest gathers there. r²SCAN relaxed 4 of the potential's forms on the faces. The two materials stay joined at the cell's second interface.", "lab_check": "This sort missed its lab check, of the sign of a guest's effect on adhesion. With the guest in the lowest form that counted on either face, r²SCAN (in some cases r²SCAN+rVV10) had the right sign in 12 of 13 cases where it lowers a measured adhesion, and in 6 of 11 where it raises one (3 of 11 before we found values on oxides' faces unsound, and stopped counting them). With the guest kept on the wire's face those were 9 of 13 and 9 of 11. Most of the measurements are loose, and a bare face can be far more reactive than a real one.", "doubts": ["Some of these results are doubtful; see the notes after them."], "with_the_guest_on_the_face_of_the_wire": {"form": "in place of Si, in the outermost plane of the face of WSi2", "r²SCAN": {"site_without_the_guest": {"neighbours": "4 Si at a mean 2.62 Å and 4 W at a mean 2.62 Å"}, "guest_off_that_site_A": 0.69, "guest_to_neighbours_A": {"Si": [1.98], "W": [2.27, 2.27, 2.32]}, "largest_move_of_the_host_A": 0.15, "guest_Bader_charge_e": -1.02, "change_in_work_function_eV": 0.01, "segregation_energy_eV": 0.02}, "change_in_work_of_separation_eV_per_guest": {"r²SCAN": 0.96, "PBEsol": 1.03, "RPBE": 0.89}, "at_this_coverage": {"r²SCAN": {"J_m2": 0.22, "percent_of_the_clean_work": 4.6}}, "agreement": "The methods agree on the sign. In r²SCAN, PBEsol and RPBE it raises the work of this parting, which isn't the easiest. They span 0.14 eV, or 14% of the largest."}, "with_the_guest_on_the_face_of_the_other_material": {"form": "1.3 Å beyond the outermost plane of the face of TaN, with one Si site left empty on the other face", "r²SCAN": {"site_without_the_guest": {"neighbours": "4 Si at a mean 2.62 Å and 4 W at a mean 2.62 Å"}, "guest_to_neighbours_A": {"Ta": [2.18, 2.18, 2.18]}, "largest_move_of_the_host_A": 0.07, "guest_Bader_charge_e": -1.3, "change_in_work_function_eV": 0.07, "segregation_energy_eV": -0.61}, "change_in_work_of_separation_eV_per_guest": {"r²SCAN": 0.33, "PBEsol": 0.89, "RPBE": 0.33}, "at_this_coverage": {"r²SCAN": {"J_m2": 0.07, "percent_of_the_clean_work": 1.6}}, "agreement": "The methods agree on the sign. In r²SCAN, PBEsol and RPBE it raises the work of separation of the interface. They span 0.56 eV, or 63% of the largest."}, "notes_on_the_results": {"doubts": ["In r²SCAN, on the faces, the cell without the guest is magnetic, which may be an artefact.", "The clean WSi2 parts more easily within itself, so this isn't where the joint would break, and its own atoms may also gain by staying on the other face."]}}, "structure": {"about": "The lowest form at the interface, relaxed in r²SCAN, in Å, from the guest outwards. The interface is normal to z.", "cell": [[9.029, 0.0, 0.0], [4.46, 7.851, 0.0], [-0.123, 0.212, 24.719]], "atoms": "B 0.00 0.00 0.00; Si -1.10 -0.62 -1.94; W 1.12 0.66 -1.94; Ta 0.01 -0.15 2.37; Si -0.02 -2.40 0.35; Si -2.13 1.15 0.38; Si 2.20 1.23 0.39; W -0.02 2.57 0.24; W 2.28 -1.31 0.25; W -2.29 -1.33 0.24; Si 1.15 -1.94 -1.98; Si -1.14 1.98 -1.98; Ta 1.47 2.42 2.63; Ta -1.61 2.39 2.62; W -1.11 -3.23 -2.01; Si 3.39 -0.62 -1.97; W -3.39 0.69 -1.97; Si 1.10 3.28 -1.98; Ta 2.95 -0.26 2.69; Ta -3.01 -0.25 2.68; Ta 1.39 -2.88 2.58; Ta -1.43 -2.88 2.61; Si 0.02 0.03 -4.25; N 1.45 0.62 4.06; Si -3.35 -1.92 -2.05; Si 3.38 2.00 -1.92; N -1.53 0.63 4.05; N -0.01 -2.01 4.06; Si -2.28 -3.91 0.33; Si 4.53 0.14 0.47; Si 0.01 -2.59 -4.25; W -2.24 -1.27 -4.28; W 2.27 -1.27 -4.26; Si -2.27 1.33 -4.25; Si 2.25 1.34 -4.26; W -0.01 2.64 -4.27; Si -4.49 -2.55 0.03; N -0.06 3.23 4.04; W 4.50 2.80 0.25; N 2.97 -2.01 4.05; N -3.02 -2.00 4.05; Ta -0.03 -0.26 5.45; Ta 4.47 2.21 2.75; Ta -4.54 -2.85 2.53; N 2.97 3.23 4.09; N 4.47 0.55 4.17; Ta 1.45 2.35 5.49; Ta -1.56 2.35 5.49; Si -2.21 -3.89 -4.26; Si 4.53 0.04 -4.25; Si 2.29 -3.89 -4.28; Ta 2.97 -0.28 5.52; Ta -3.04 -0.28 5.51; Ta -1.52 -2.88 5.47; Ta 1.49 -2.88 5.48; W 1.13 0.69 -6.54; Si -1.13 -0.63 -6.56; Si -4.50 -2.59 -4.28; W 4.50 2.64 -4.26; Si 5.62 3.30 -1.96; W -5.62 -3.26 -2.03; Si 1.15 -1.92 -6.53; Si -1.12 2.01 -6.54; N 1.46 0.60 6.93; N -1.53 0.61 6.92; N -0.02 -2.01 6.91; Si 3.38 -0.63 -6.53; W -1.10 -3.24 -6.55; W -3.38 0.69 -6.53; Si 1.11 3.30 -6.54; Ta 4.46 2.34 5.53; Si -3.35 -1.92 -6.55; N -0.06 3.22 6.92; Si 3.39 2.01 -6.55; Ta -4.53 -2.89 5.46; Si -6.65 -3.92 0.33; N 2.98 -2.02 6.93; N -3.04 -2.02 6.91; N 5.94 3.23 4.09; N 2.95 3.22 6.93; N 4.47 0.60 6.95; Ta -0.03 -0.28 8.35; Ta 1.46 2.34 8.36; Si 0.00 0.04 -8.83; Ta -1.55 2.34 8.38; Ta -3.05 -0.27 8.35; Ta 2.97 -0.27 8.39; Ta -1.53 -2.89 8.33; Ta 1.48 -2.89 8.37; Si -2.28 1.33 -8.77; W 2.26 -1.27 -8.81; W -2.23 -1.28 -8.83; W -5.61 -3.23 -6.55; Si 2.24 1.35 -8.83; Si 0.03 -2.58 -8.85; W 0.00 2.67 -8.82; Si 5.61 3.30 -6.55; N 5.97 3.22 6.94; Ta 4.46 2.34 8.38; Si 4.54 0.04 -8.77; Ta -4.54 -2.89 8.33; Si 2.29 -3.88 -8.84; N -1.52 0.59 9.78; Si -2.21 -3.88 -8.87; N 1.46 0.60 9.82; N -0.03 -2.04 9.77; W 4.51 2.65 -8.81; Si -4.48 -2.58 -8.85; N -0.05 3.20 9.77; N -3.08 -2.00 9.70; N 2.98 -2.03 9.81; N 2.95 3.22 9.77; N 4.48 0.60 9.81; Si -1.17 1.98 -10.88; W 1.09 0.72 -11.09; Ta -0.02 -0.33 11.24; Si -1.21 -0.58 -11.20; Si 1.19 -1.83 -11.18; Si 3.44 -0.62 -10.89; Ta 1.50 2.31 11.22; Ta -3.01 -0.25 11.19; Ta -1.64 -2.82 11.13; W -0.98 -3.28 -11.08; W -3.42 0.68 -11.07; Ta -1.51 2.34 11.32; Ta 2.99 -0.31 11.32; Ta 1.44 -2.97 11.27; Si 1.08 3.38 -11.23; Si 3.35 1.95 -11.16; N 5.97 3.22 9.79; Si -3.31 -1.95 -11.33; Ta 4.49 2.42 11.24; Ta -4.55 -2.92 11.16; W -5.63 -3.20 -11.09; Si 5.68 3.23 -11.19"}, "run_times": ["relaxations with the learned potential PET-MAD, which propose the guest's sites, 3 runs (81 to 135 atoms): 51 to 320 s each on 16 vCPUs (AMD EPYC, Intel Xeon).", "r²SCAN relaxation, 15 runs (81 to 135 atoms): 38 to 1,909 s each on 8 vCPUs (AMD EPYC, AMD EPYC 9755, Intel Xeon).", "r²SCAN single point, with a search for lower electronic states, in the DFT code, 4 runs (81 atoms): 194 to 464 s each on 8 vCPUs (AMD EPYC).", "PBEsol stresses of the perfect crystal, for its lattice, in the DFT code (3 atoms): 22 s on 16 vCPUs (AMD EPYC).", "PBEsol single point, with a search for lower electronic states, in the DFT code, 4 runs (81 atoms): 87 to 263 s each on 8 vCPUs (AMD EPYC, Intel Xeon).", "RPBE stresses of the perfect crystal, for its lattice, in the DFT code (3 atoms): 25 s on 16 vCPUs (AMD EPYC).", "RPBE single point, with a search for lower electronic states, in the DFT code, 4 runs (81 atoms): 93 to 252 s each on 8 vCPUs (AMD EPYC).", "r²SCAN single point, with a search for lower electronic states, in the DFT code, 3 runs (135 atoms): 761 to 804 s each on 16 vCPUs (AMD EPYC, Intel Xeon).", "r²SCAN single point, with a search for lower electronic states, in the DFT code, 9 runs (135 to 432 atoms): 42 to 120 s each on one H100.", "PBEsol single point, with a search for lower electronic states, in the DFT code, 5 runs (135 to 432 atoms): 23 to 59 s each on one H100.", "PBEsol single point, with a search for lower electronic states, in the DFT code, 2 runs (135 atoms): 25 to 65 s each on one H200.", "RPBE single point, with a search for lower electronic states, in the DFT code, 5 runs (135 to 432 atoms): 22 to 84 s each on one H100.", "RPBE single point, with a search for lower electronic states, in the DFT code, 2 runs (135 atoms): 36 to 62 s each on one H200.", "r²SCAN relaxation, in which at least one calculation stopped for want of memory, 5 runs: 545 to 1,069 s each on 8 vCPUs (AMD EPYC).", "r²SCAN relaxation (135 atoms): 15 s on one H200.", "r²SCAN relaxation, 5 runs (135 to 432 atoms): 13 to 24 s each on one H100.", "r²SCAN single point, with a search for lower electronic states, in the DFT code (135 atoms): 140 s on one H200."]}